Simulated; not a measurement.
{"material": "amorphous SiO₂/largely crystalline HfO₂ with an oxide layer of 75% Al and 25% Ce", "family": "dipole layers between amorphous silica and largely crystalline hafnia", "design": {"dopant": "Al", "codopant": "Ce", "share": 25}, "added_cations_1e14_per_cm2": {"Al": 5.44, "Ce": 1.81}, "method": "Learned potentials made this structure. NEP89 quenched the two films, and PET-MAD relaxed them, and then, with every mass set to 25 u, melted the middle of the stack at 5000 K, held it at 3200 K for 4.5 ps, cooled it to 1400 K in 9 ps and then to 100 K, and relaxed it. r²SCAN at 500 eV (PAW, Γ point, dipole correction) then relaxed it for up to 12 steps, towards 0.12 eV/Å. Atoms tagged 0 stayed where the potentials put them, and those tagged 2 moved as one body. The undoped stacks' and crystalline oxides' values were calculated beforehand in the DFT code, with the same PAW files. A threshold shift is the vacuum step of a blank, which is the same stack with a layer of HfO₂, less this stack's.", "check_against_measurements": "This method missed its check: for six elements, differences between mean shifts were 0.32 V off, where 0.25 was allowed and predicting no change gives 0.44. That supports a large change's direction, and not its size. The other quantities are unchecked. Measured with Al alone, in other stacks: +40 mV for each 10¹⁴/cm² (Suarez-Segovia et al., IEEE Electron Device Letters), and +0.12 V for 0.56 nm of its oxide (Zheng et al., IEEE Transactions on Electron Devices, 2022). No measured shift was compared for Ce.", "limits": "There is no silicon channel, gate metal or fixed charge, and the layer was put at the interface by hand. The potentials have no explicit long-range electrostatics. PET-MAD's energies favour large dipoles more than r²SCAN's do, so it probably exaggerates differences between layers. The slab's free faces can set its gap. The melt's height is fixed by an assumed volume for each oxide, which the added thickness mostly repeats.", "note": "This is one small glass. Its step scatters from glass to glass by 0.6 to 1.2 V, depending on the layer, so only the mean of many is a prediction. A state's shares are as the DFT code divides it among the atoms, and another division would give other shares.", "zero_of_the_shifts": "The blank only adds HfO₂ to HfO₂, which should shift nothing, yet its vacuum step lies 0.26 ± 0.05 V from that of the stack with no layer, for an unknown cause. So the zero of these shifts is unsure by about that much, and those from the blank were mostly more negative than the measured ones. This layer's mean shift is negative from the blank and positive from the stack with no layer, so the calculation doesn't show which way it moves a threshold.", "threshold_shift_of_all_cells_V": {"mean": -0.021, "standard_error": 0.073, "cells": 122, "mean_from_the_stack_with_no_layer": 0.248}, "r2SCAN": {"vacuum_step_hafnia_less_silica_eV": -0.776, "slab_gap_eV": 1.147, "highest_filled_state_shares": {"O": 0.94, "Si": 0.0, "Hf": 0.04, "Ce": 0.0, "Al": 0.01}, "lowest_empty_state_shares": {"O": 0.03, "Si": 0.0, "Hf": 0.0, "Ce": 0.96, "Al": 0.0}, "threshold_shift_V": -1.081, "largest_force_left_eV_per_angstrom": 0.08, "dopants": {"Al": {"effective_coordination_number": 4.39, "oxygen_bond_angstrom": 1.814, "share_of_its_oxygens_on_Si": 0.41, "share_of_its_oxygens_on_Hf": 0.45}, "Ce": {"effective_coordination_number": 4.16, "oxygen_bond_angstrom": 2.168, "share_of_its_oxygens_on_Si": 0.5, "share_of_its_oxygens_on_Hf": 0.38}}, "Si_O_Si_bridges": 42, "oxygens_on_one_Si": 12, "O_O_bonds": 0}, "structure_from_the_learned_potentials": {"cell_angstrom": [10.5, 10.5, 29.0], "elements": "O O Si O Si O O O O O Si Si O O O O O O O Si O O Si O O O O O Si O O O O Si O Si O Si O O Si O O O Si O O O Si O Si Si Si Si Si O O O O O O O O O Si Si Si Si O Si O Si Hf O O O Hf Hf O O O O O O Hf Hf O O O O O O O O O O O O O O O Hf Hf O O Hf Hf O O Hf Hf O O O Hf O O Hf Hf Hf O Hf O O O O O Hf O O Hf Hf O Hf O O O O Hf Hf O O Hf Hf Ce O Al Al O O Al O O Al O O O O O Ce O O O Al Al", "tags": "000100110111100000111011001101010000010101100100101111111100111110000000112212212121222121111221222222112111122221221122112121122211211112121112111111111111111111111", "positions_angstrom": [[3.497, 2.172, 6.514], [4.709, 10.22, 8.841], [0.591, 2.062, 8.875], [7.397, 2.549, 9.526], [2.102, 1.363, 6.524], [1.678, 7.81, 5.416], [1.147, 1.779, 10.407], [2.316, 2.117, 12.692], [9.574, 1.588, 8.532], [1.465, 10.144, 12.018], [6.067, 3.419, 9.425], [6.986, 8.268, 11.24], [5.736, 4.005, 10.891], [1.025, 2.388, 5.858], [9.637, 4.157, 6.607], [4.038, 8.484, 6.068], [7.383, 0.137, 8.483], [5.687, 0.768, 6.674], [4.116, 8.493, 10.831], [5.375, 5.48, 11.49], [9.833, 6.354, 10.77], [10.448, 8.305, 9.149], [4.64, 9.954, 10.437], [6.266, 6.791, 11.126], [1.365, 6.654, 7.796], [8.922, 6.267, 8.227], [8.056, 8.154, 10.028], [2.104, 7.45, 10.062], [2.509, 8.99, 6.174], [9.344, 10.418, 17.862], [2.26, 10.498, 5.648], [3.68, 0.598, 11.079], [4.19, 7.248, 8.444], [8.236, 1.189, 9.351], [9.948, 6.637, 5.881], [6.011, 10.142, 7.815], [7.526, 5.428, 6.187], [3.683, 7.196, 10.002], [5.747, 3.474, 6.588], [7.347, 1.056, 13.144], [4.978, 2.168, 7.128], [1.168, 5.905, 12.765], [2.279, 4.153, 14.538], [4.911, 2.234, 8.771], [9.001, 5.64, 6.735], [4.18, 7.473, 16.671], [5.216, 6.1, 6.548], [1.629, 1.094, 8.072], [2.894, 2.642, 14.117], [0.963, 3.523, 8.235], [4.909, 6.025, 14.485], [9.287, 7.23, 9.504], [8.819, 1.173, 12.437], [2.129, 1.043, 11.503], [10.267, 6.492, 12.324], [3.966, 5.821, 10.762], [5.997, 2.108, 18.766], [5.708, 1.781, 16.07], [6.573, 4.87, 8.641], [2.074, 9.091, 7.726], [7.518, 8.427, 12.741], [6.155, 9.722, 11.041], [10.259, 8.087, 12.848], [9.255, 2.713, 12.622], [0.523, 9.546, 13.215], [6.244, 4.941, 7.034], [4.938, 7.596, 7.076], [1.471, 7.997, 8.722], [6.199, 8.6, 7.348], [1.042, 6.544, 6.197], [1.518, 5.007, 5.914], [0.704, 3.779, 6.633], [9.647, 9.228, 19.359], [3.133, 10.099, 17.504], [6.257, 6.504, 21.769], [9.757, 3.982, 21.579], [6.485, 3.819, 19.56], [8.006, 5.389, 22.061], [8.002, 9.268, 23.515], [7.899, 10.418, 19.954], [6.256, 3.98, 21.577], [6.446, 5.098, 17.994], [2.756, 6.504, 21.771], [8.333, 6.16, 16.077], [4.506, 5.39, 22.061], [1.005, 0.142, 22.047], [8.009, 6.829, 23.581], [8.22, 2.572, 19.803], [9.755, 1.261, 21.761], [6.266, 10.25, 17.822], [7.923, 7.934, 19.725], [2.122, 1.921, 15.357], [10.081, 3.889, 15.182], [4.504, 9.269, 23.519], [4.506, 6.829, 23.584], [0.949, 2.623, 19.743], [6.253, 9.232, 21.566], [4.504, 4.015, 23.53], [9.756, 6.507, 21.759], [4.504, 1.574, 23.576], [9.756, 9.235, 21.564], [6.257, 7.979, 23.152], [4.721, 6.248, 18.22], [4.468, 10.441, 19.809], [2.756, 9.23, 21.565], [8.092, 6.5, 18.3], [9.865, 3.688, 19.42], [6.024, 7.149, 14.827], [4.955, 4.841, 15.593], [1.005, 5.39, 22.06], [9.756, 7.977, 23.146], [1.007, 4.016, 23.532], [1.005, 1.573, 23.578], [2.878, 5.566, 18.169], [2.756, 7.978, 23.152], [2.755, 1.256, 21.76], [1.344, 6.648, 15.791], [4.595, 1.073, 17.714], [9.756, 2.723, 23.159], [6.256, 2.722, 23.157], [4.613, 4.85, 19.888], [2.586, 8.582, 16.096], [8.004, 4.015, 23.534], [8.592, 2.778, 17.289], [2.754, 3.98, 21.576], [7.513, 3.796, 14.866], [1.009, 9.976, 19.882], [4.504, 0.14, 22.045], [1.001, 6.828, 23.581], [6.255, 1.257, 21.763], [7.86, 1.196, 18.248], [2.498, 3.833, 19.317], [8.005, 1.573, 23.58], [2.81, 9.227, 19.362], [7.102, 9.331, 15.414], [8.695, 0.733, 10.854], [0.859, 5.286, 19.826], [1.004, 9.268, 23.518], [0.929, 6.132, 17.771], [8.006, 0.143, 22.046], [3.478, 2.543, 18.254], [1.339, 9.283, 14.585], [6.228, 9.036, 19.435], [2.756, 2.722, 23.155], [8.27, 7.65, 14.598], [1.893, 8.017, 17.979], [5.684, 8.379, 16.164], [5.767, 3.342, 15.163], [9.776, 0.113, 13.267], [9.083, 5.713, 13.206], [1.164, 3.348, 15.844], [8.085, 5.184, 19.947], [9.904, 7.531, 18.231], [1.98, 5.892, 14.292], [9.529, 5.049, 17.819], [3.49, 6.75, 14.219], [4.48, 7.82, 19.493], [4.452, 9.537, 15.303], [5.344, 5.283, 13.078], [5.826, 0.263, 14.245], [4.521, 2.56, 14.021], [1.195, 3.97, 17.451], [6.432, 7.673, 17.694], [8.701, 4.258, 16.334], [8.96, 3.973, 13.765]]}, "structure_after_r2SCAN": {"cell_angstrom": [10.5, 10.5, 29.0], "elements": "O O Si O Si O O O O O Si Si O O O O O O O Si O O Si O O O O O Si O O O O Si O Si O Si O O Si O O O Si O O O Si O Si Si Si Si Si O O O O O O O O O Si Si Si Si O Si O Si Hf O O O Hf Hf O O O O O O Hf Hf O O O O O O O O O O O O O O O Hf Hf O O Hf Hf O O Hf Hf O O O Hf O O Hf Hf Hf O Hf O O O O O Hf O O Hf Hf O Hf O O O O Hf Hf O O Hf Hf Ce O Al Al O O Al O O Al O O O O O Ce O O O Al Al", "tags": "000100110111100000111011001101010000010101100100101111111100111110000000112212212121222121111221222222112111122221221122112121122211211112121112111111111111111111111", "positions_angstrom": [[3.497, 2.172, 6.514], [4.709, 10.22, 8.841], [0.591, 2.062, 8.875], [7.398, 2.547, 9.538], [2.102, 1.363, 6.524], [1.678, 7.81, 5.416], [1.129, 1.792, 10.393], [2.299, 2.113, 12.624], [9.574, 1.588, 8.532], [1.433, 10.13, 11.928], [6.069, 3.414, 9.421], [6.976, 8.26, 11.165], [5.732, 4.005, 10.884], [1.025, 2.388, 5.858], [9.637, 4.157, 6.607], [4.038, 8.484, 6.068], [7.383, 0.137, 8.483], [5.687, 0.768, 6.674], [4.103, 8.486, 10.838], [5.371, 5.491, 11.449], [9.756, 6.35, 10.724], [10.448, 8.305, 9.149], [4.628, 9.942, 10.429], [6.244, 6.794, 11.021], [1.365, 6.654, 7.796], [8.922, 6.267, 8.227], [8.023, 8.187, 9.937], [2.1, 7.454, 10.061], [2.509, 8.99, 6.174], [9.146, 10.246, 17.575], [2.26, 10.498, 5.648], [3.666, 0.586, 11.058], [4.19, 7.248, 8.444], [8.236, 1.189, 9.351], [9.948, 6.637, 5.881], [6.011, 10.142, 7.815], [7.526, 5.428, 6.187], [3.675, 7.189, 9.998], [5.747, 3.474, 6.588], [7.3, 1.104, 13.048], [4.978, 2.168, 7.128], [1.109, 5.882, 12.643], [2.21, 4.142, 14.439], [4.911, 2.234, 8.771], [9.001, 5.64, 6.735], [4.109, 7.549, 16.523], [5.216, 6.1, 6.548], [1.629, 1.094, 8.072], [2.865, 2.661, 14.031], [0.963, 3.523, 8.235], [4.866, 6.121, 14.413], [9.265, 7.254, 9.471], [8.786, 1.186, 12.376], [2.112, 1.031, 11.455], [10.21, 6.505, 12.262], [3.943, 5.804, 10.749], [5.85, 1.891, 18.57], [5.696, 1.781, 15.935], [6.573, 4.87, 8.641], [2.074, 9.091, 7.726], [7.539, 8.361, 12.651], [6.142, 9.716, 11.026], [10.226, 8.098, 12.76], [9.213, 2.734, 12.481], [0.468, 9.554, 13.116], [6.244, 4.941, 7.034], [4.938, 7.596, 7.076], [1.471, 7.997, 8.722], [6.199, 8.6, 7.348], [1.042, 6.544, 6.197], [1.518, 5.007, 5.914], [0.704, 3.779, 6.633], [9.48, 9.124, 19.13], [2.877, 10.054, 17.357], [6.103, 6.389, 21.533], [9.603, 3.866, 21.343], [6.34, 3.642, 19.332], [7.852, 5.274, 21.825], [7.848, 9.153, 23.279], [7.714, 10.304, 19.674], [6.102, 3.864, 21.342], [6.353, 4.905, 17.761], [2.602, 6.388, 21.535], [8.225, 6.072, 15.905], [4.352, 5.274, 21.825], [0.851, 0.026, 21.811], [7.855, 6.714, 23.345], [8.098, 2.43, 19.485], [9.601, 1.145, 21.525], [5.983, 9.988, 17.505], [7.795, 7.801, 19.563], [2.106, 1.897, 15.248], [10.005, 3.837, 15.016], [4.35, 9.154, 23.283], [4.352, 6.713, 23.348], [0.857, 2.518, 19.547], [6.099, 9.117, 21.33], [4.35, 3.9, 23.294], [9.602, 6.391, 21.523], [4.35, 1.458, 23.34], [9.602, 9.12, 21.328], [6.103, 7.863, 22.916], [4.62, 6.104, 17.92], [4.324, 10.317, 19.575], [2.602, 9.114, 21.329], [7.97, 6.365, 18.147], [9.762, 3.548, 19.224], [5.941, 7.282, 14.748], [4.897, 4.931, 15.534], [0.851, 5.274, 21.824], [9.602, 7.862, 22.91], [0.853, 3.9, 23.296], [0.851, 1.457, 23.342], [2.771, 5.468, 17.881], [2.602, 7.863, 22.916], [2.601, 1.141, 21.524], [1.219, 6.613, 15.61], [4.401, 0.96, 17.483], [9.602, 2.607, 22.923], [6.101, 2.606, 22.922], [4.476, 4.735, 19.627], [2.462, 8.546, 15.983], [7.85, 3.9, 23.298], [8.486, 2.607, 16.985], [2.6, 3.864, 21.34], [7.429, 3.8, 14.697], [0.841, 9.858, 19.655], [4.35, 0.025, 21.81], [0.847, 6.713, 23.346], [6.101, 1.141, 21.527], [7.693, 1.07, 17.927], [2.392, 3.754, 19.1], [7.851, 1.458, 23.344], [2.662, 9.101, 19.182], [7.055, 9.421, 15.247], [8.689, 0.679, 10.822], [0.75, 5.196, 19.601], [0.85, 9.152, 23.282], [0.798, 6.038, 17.582], [7.851, 0.028, 21.81], [3.377, 2.487, 18.006], [1.27, 9.308, 14.483], [6.077, 8.877, 19.245], [2.602, 2.607, 22.92], [8.191, 7.645, 14.55], [1.762, 7.89, 17.821], [5.633, 8.552, 16.156], [5.71, 3.396, 15.081], [9.748, 0.144, 13.204], [9.028, 5.737, 13.142], [1.065, 3.276, 15.691], [7.921, 5.031, 19.741], [9.756, 7.421, 18.021], [1.925, 5.874, 14.158], [9.396, 4.918, 17.638], [3.421, 6.763, 14.088], [4.357, 7.671, 19.256], [4.366, 9.691, 15.236], [5.369, 5.354, 13.042], [5.762, 0.307, 14.125], [4.484, 2.64, 13.939], [1.055, 3.872, 17.296], [6.362, 7.52, 17.514], [8.608, 4.153, 16.164], [8.889, 3.99, 13.618]]}, "run_times": ["melt and quench of 2 cells with the learned potential PET-MAD, 64 runs (165 atoms): 2,062 to 5,563 s each on 4 vCPUs (AMD EPYC, Intel Xeon).", "r²SCAN relaxation, 128 runs (165 atoms): 349 to 7,947 s each on 16 vCPUs (AMD EPYC, Intel Xeon).", "HSE06 single point, 4 runs (165 atoms): 695 to 924 s each on 16 vCPUs (AMD EPYC)."]}